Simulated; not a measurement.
{"formula": "BaIrO3", "space_group": "C2/m", "property": "core-level shift in X-ray photoemission", "of": {"line": "Ir 4f", "reference": "iridium, in space group 225"}, "method": {"name": "r²SCAN without spin–orbit coupling, with a core electron lifted to the Fermi level on one atom in a supercell of 90 atoms, and the valence electrons relaxed (ΔSCF). Our own script subtracts the reference crystal's result", "program": "VASP 6.6.1", "known_error": "Our only tests on magnets were ten lines of Fe, Co, Ni, NiO, Co₃Sn₂S₂, CuBi₂O₄ and VN (to which r²SCAN gives moments), of which divalent Cu's lay 1.5 eV below the measured one, and the others from 0.7 below to 0.4 above, while in ionic oxides without moments most lines were about 1 eV too high."}, "notes": ["The sites of Ir are numbered as the structure lists them, and a value without a site is the mean over its atoms.", "A positive shift is a higher binding energy than the reference's. The initial-state part is from the level's depth in the ground state, and the screening part is positive where the hole is screened less well than in the reference. Satellites, vibrations and surfaces are left out.", "The level's depth is from the crystal's own cell, and the screening part from two runs of the supercell with the same settings, with the hole and without. There the hole's atom is a species of its own, and the others may have softer PAW files.", "The reference was calculated at its measured structure.", "The remaining notes are on the crystal's structure and ground state.", "A real form can lie above another if it is made at high pressure or temperature. DFT can also misrank two forms, as r²SCAN puts rutile above anatase, and hcp Co above bcc.", "Without a U, r²SCAN can turn an insulating oxide or halide with moments into a metal.", "r²SCAN can give a metal moments that are too large, or that the real one lacks, and can choose the wrong order."], "caution": "Some of these results are doubtful; see the notes after them.", "values": {"binding_energy_from_the_fermi_level_eV": 61.63, "binding_energy_shift_eV": 0.83, "initial_state_part_eV": 0.7, "screening_part_eV": 0.13, "binding_energy_from_the_fermi_level_by_site_eV": {"Ir1": 61.76, "Ir2": 61.77, "Ir3": 61.56, "Ir4": 61.59}, "binding_energy_shift_by_site_eV": {"Ir1": 0.96, "Ir2": 0.97, "Ir3": 0.76, "Ir4": 0.79}, "initial_state_part_by_site_eV": {"Ir1": 0.7, "Ir2": 0.64, "Ir3": 0.78, "Ir4": 0.66}, "screening_part_by_site_eV": {"Ir1": 0.25, "Ir2": 0.32, "Ir3": -0.02, "Ir4": 0.13}, "counted_from": "the Fermi level", "reference_counted_from": "the Fermi level"}, "structure": {"cell": {"a": 10.096, "b": 5.751, "c": 14.898, "beta": 103.36}, "sites": [["Ba", "4i", 0.1342, 0, 0.4265], ["Ba", "4i", 0.2709, 0, 0.7482], ["Ba", "4i", 0.3523, 0, 0.0763], ["Ir", "2a", 0, 0, 0], ["Ir", "2d", 0, 0.5, 0.5], ["Ir", "4i", 0.036, 0, 0.1742], ["Ir", "4i", 0.422, 0, 0.3257], ["O", "4i", 0.1428, 0, 0.9242], ["O", "4i", 0.2139, 0, 0.2705], ["O", "4i", 0.3856, 0, 0.5962], ["O", "8j", 0.0476, 0.2512, 0.762], ["O", "8j", 0.1024, 0.2313, 0.0938], ["O", "8j", 0.1141, 0.2602, 0.5837]], "relaxed_in": "r²SCAN", "starting_structure": "a measured one from the Crystallography Open Database"}, "ground_state": {"method": "r²SCAN", "program": "our DFT code", "energy_above_hull_meV_per_atom": 11, "magnetic_order": "antiferromagnetic", "kind_of_order_is_decided_in_this_method": false}, "notes_on_the_results": {"notes": ["The spins were started in the crystal's antiferromagnetic order. The reference, iridium, is calculated with no moments allowed, so any shift includes what the moments themselves do.", "A magnetic oxide or halide that has no gap here may be a false metal, whose orbitals can rearrange throughout the supercell once the hole lowers the symmetry, and so make the hole too cheap. A cell of 30 atoms gives the same cost within 0.2 eV, which shows no sign of such a rearrangement. It doesn't tell whether the real crystal has a gap.", "The remaining notes are on the crystal's structure and ground state.", "The crystal lies 11 meV per atom above another structure of this formula, one from our own calculations in space group Pnma.", "The magnetic order is undecided, since the lowest states are too close to rank with confidence."]}, "run_times": {"this_property": ["VASP, r²SCAN ground state with its core levels, 2 runs: 13 s (1 atom, 24×24×24 k-mesh) and 53 min (30 atoms, 243 k-points, spin-polarised) on 16 vCPUs (AMD EPYC).", "VASP, r²SCAN ΔSCF core-level binding energy from a ground state and a core-hole run, 9 runs: from 4.0 min (27 atoms, 4×4×4 k-mesh) to 59 min (90 atoms, 18 k-points, spin-polarised) on 16 vCPUs, summing to 4.8 h.", "Together these used 91 vCPU-hours.", "Its runs, timed or not, include those on its reference."]}}